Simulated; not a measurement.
{"formula": "K2Li2HfSe4", "space_group": "C2/m", "property": "relaxed structure and formation energy", "method": {"name": "r²SCAN", "program": "dft", "known_error": "On compounds other than oxides and halides in our tests, it missed measured formation enthalpies by 0.06 eV per atom and volumes by 1.6% on average. Its competing phases and elements may have used any of our builds. Put on one zero, their energies agreed within 0.13 meV per atom in nine of ten, but about one magnetic run in fifty ended in another state."}, "notes": ["A learned potential took the relaxation's first steps, and DFT finished it. No distortion of lower symmetry was looked for, except any that an order of spins or orbitals brings, so the crystal may be unstable against one.", "The values with spin–orbit coupling rest on a further run, with no atom moved. All the others leave it out.", "The hull is built from a list of measured and predicted phases of these elements, in the same method. Most of those were relaxed by a learned potential and then loosely by DFT, which in a few left the potential's cell as it was.", "In our tests the cohesive energies of 22 transition metals missed by 0.4 eV per atom on average, and a compound carries its elements' errors in proportion.", "A label such as Se1 counts that element's sites, in the structure's order.", "The formation energy is relative to bcc K, bcc Li, hcp Hf and trigonal Se.", "Our list of phases has no other structure of this formula, so none was compared.", "The gap in r²SCAN is typically 20 to 30% too narrow, by our tests."], "structure": {"cell": {"a": 14.968, "b": 4.03, "c": 7.707, "beta": 110.32}, "sites": [["K", "4i", 0.138, 0, 0.5616], ["Li", "4i", 0.3189, 0, 0.016], ["Hf", "2a", 0, 0, 0], ["Se", "4i", 0.1901, 0, 0.174], ["Se", "4i", 0.4863, 0, 0.2294]], "relaxed_in": "r²SCAN", "before_relaxation": {"source": "a calculated one from the Alexandria database", "space_group": "C2/m", "cell": {"a": 15.062, "b": 4.052, "c": 7.769, "beta": 110.13}, "sites": [["K", "4i", 0.1385, 0, 0.5618], ["Li", "4i", 0.3193, 0, 0.0172], ["Hf", "2a", 0, 0, 0], ["Se", "4i", 0.1895, 0, 0.1735], ["Se", "4i", 0.4867, 0, 0.2287]]}}, "values": {"formation_energy_eV_per_atom": -1.529, "energy_above_hull_meV_per_atom": 0, "cohesive_energy_eV_per_atom": 3.9, "band_gap_eV": 1.41, "gap_is_direct": true, "least_direct_gap_eV": 1.41, "density_g_per_cm3": 4.47, "volume_Å3_per_atom": 24.22, "magnetic_order": "none", "formation_energy_with_spin_orbit_eV_per_atom": -1.527, "band_gap_with_spin_orbit_eV": 1.34, "least_direct_gap_with_spin_orbit_eV": 1.34, "dimensions_of_bonding": 3, "is_polar": false, "nearest_neighbours_Å": {"Li–Se": 2.47, "Hf–Se": 2.69, "K–Se": 3.34}, "neighbours": {"K": "7 Se at 3.34 to 3.49 Å", "Li": "4 Se (3 at 2.47 and 1 at 2.61 Å) [LiSe₄ tetrahedron, angles 103 to 116°]", "Hf": "6 Se (2 at 2.69 and 4 at 2.73 Å) [HfSe₆ octahedron, angles 85 to 95°]", "Se1": "3 Li (2 at 2.47 and 1 at 2.61 Å), 1 Hf at 2.69 Å and 3 K (1 at 3.34 and 2 at 3.35 Å)", "Se2": "1 Li at 2.47 Å, 2 Hf at 2.73 Å and 4 K (2 at 3.43 and 2 at 3.49 Å)"}, "shortest_distances_of_other_pairs_Å": {"Li–Li": 2.83, "Li–Hf": 3.41, "K–Li": 3.61, "K–K": 3.91}, "lowest_mixture_of_other_formulas": [{"formula": "K3LiHf2Se6", "space_group": "C2/m", "share_of_atoms": 0.533, "formation_energy_eV_per_atom": -1.576, "structure_is_from": "Alexandria"}, {"formula": "Li2Se", "space_group": "Fm-3m", "share_of_atoms": 0.267, "formation_energy_eV_per_atom": -1.429, "structure_is_from": "the Materials Project"}, {"formula": "K4HfSe4", "space_group": "Pnma", "share_of_atoms": 0.2, "formation_energy_eV_per_atom": -1.525, "structure_is_by_analogy": true}], "energy_above_that_mixture_meV_per_atom": -2}, "notes_on_the_results": {"notes": ["Through its 4 Se, Li shares edges with 2 Li and 2 Hf, and corners with 2 Li (Li–Se–Li 110°) and 1 Hf. Through its 6 Se, Hf shares edges with 4 Li and 2 Hf, and corners with 2 Li. That count leaves out K.", "The relaxed crystal is itself among the listed phases, one from Alexandria.", "No moments survive from a start with parallel spins.", "The band gap is direct, at Γ."]}, "run_times": {"relaxation_and_ground_state": ["The learned potential PET-MAD, first guess at the structure, which DFT may not use (9 atoms): 12 s on 4 vCPUs (Intel Xeon).", "r²SCAN single point, 3 runs (9 atoms): from 10 s (36 k-points) to 32 s (200 k-points) on 4 vCPUs (Intel Xeon), summing to 69 s.", "r²SCAN relaxation (9 atoms, 48 k-points, 4 steps): 20 s on 4 vCPUs (Intel Xeon).", "r²SCAN single point with band energies, 2 runs (9 atoms, 48 k-points): 16 s (bands at 18 k-points) and 30 s (bands at 88 k-points) on 4 vCPUs (Intel Xeon).", "r²SCAN+SOC single point with band energies (9 atoms, 36 k-points, bands at 9 k-points): 11 s on 16 vCPUs (Intel Xeon).", "Together these used 13 vCPU-minutes."]}}